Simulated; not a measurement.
{"formula": "K2Co2PdO6", "space_group": "C2/m", "property": "effective masses", "method": {"name": "r²SCAN+U without spin–orbit coupling or phonons, as the bare bands' conductivity masses, averaged over each edge's carriers at 300 K", "program": "The DFT code and BoltzTraP2 26.3.1"}, "notes": ["A carrier's mass is the harmonic mean over directions.", "The distance to the next band is the least at one k-point, among the states within 0.1 eV of the edge.", "Coordinates of k are in the reciprocal axes of the conventional cell.", "The remaining notes are on the crystal's structure and ground state.", "In a compound of low-spin Fe, Co or Ni without moments, the gap in r²SCAN+U can be too wide as well as too narrow."], "caution": "Some of these results are doubtful; see the notes after them.", "structure": {"cell": {"a": 5.079, "b": 8.812, "c": 6.277, "beta": 105.48}, "sites": [["K", "4g", 0, 0.1662, 0], ["Co", "4h", 0, 0.3338, 0.5], ["Pd", "2c", 0, 0, 0.5], ["O", "4i", 0.2908, 0, 0.3363], ["O", "8j", 0.2256, 0.1719, 0.6625]], "relaxed_in": "r²SCAN+U (U = 2.3 eV on Co)", "starting_structure": "a guess, made by putting other elements into another crystal's structure, and relaxing or resizing it with learned potentials"}, "values": {"electron_mass_mₑ": 3.1, "electron_masses_by_direction_mₑ": {"at 3° from a": 2.3, "along b": 2.8, "at 3° from the normal to the ab plane": 5.6}, "electron_density_of_states_mass_mₑ": 7.2, "effective_density_of_conduction_states_at_300_K_per_cm3": 4.9e+20, "conduction_bottom_at": "near k = (0.53, 0, −0.5)", "distance_to_the_next_conduction_band_eV": 0.02, "hole_mass_mₑ": 3.6, "hole_masses_by_direction_mₑ": {"along b": 3.2, "along a": 3.2, "normal to the ab plane": 4.7}, "hole_density_of_states_mass_mₑ": 11, "effective_density_of_valence_states_at_300_K_per_cm3": 8.9e+20, "valence_top_at": "near k = (0.14, 0.41, 0.41)", "distance_to_the_next_valence_band_eV": 0.16}, "ground_state": {"method": "r²SCAN+U", "program": "dft", "energy_above_hull_meV_per_atom": 0, "magnetic_order": "none"}, "notes_on_the_results": {"notes": ["The valence band comes within 0.02 eV of its top at a point near k = (0.29, 0.04, −0.57) too."], "on_the_method": {"known_error": "We have no test on bands as narrow as its electrons' and holes', whose masses depend strongly on the functional and the U, and whose real carriers often hop as small polarons."}}, "run_times": {"this_property": ["r²SCAN+U single point with band energies, 5 runs (11 atoms, 320 k-points): from 10 s (bands at 114 k-points) to 18 s (bands at 297 k-points) on 16 vCPUs, summing to 73 s.", "r²SCAN+U single point with band energies (11 atoms, 320 k-points, bands at 2 k-points): 24 s on 4 vCPUs (Intel Xeon).", "BoltzTraP2, band interpolation and Boltzmann transport (11 atoms, 6 bands, 628 irreducible k-points): 11 s on 4 vCPUs (Intel Xeon).", "Together these used 22 vCPU-minutes."]}}